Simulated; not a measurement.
{"step": "PF3* → PF2* + F*", "face": "NiSi(010)", "about": "Part of a network of reactions for the thermal atomic layer deposition of NiSi on itself. The slab was cut from the crystal at rev-vdW-DF2's lattice (a = 5.156, b = 3.364, c = 5.600 Å), and is 6.7 Å thick, with its lowest 40% of atoms held and Ni and Si outermost. In rev-vdW-DF2 its surface energy is 16% above that of the lowest face that was tried, (111), at chemical potentials midway between those of the film's equilibria with its two neighbouring solids. In rev-vdW-DF2's tests of this slab with Cl, CO and an adatom, a finer k-mesh than the energies' moved an energy of adsorption by up to 0.01 eV (0.9%), a wider cell (where the site was the same) by 0.05 eV (3.9%), and more held layers by 0.03 eV (2.3%), where the percentages are of those energies' mean size. Large adsorbates in the wide cell also shift the top atoms sideways, by up to 0.5 Å, which those tests don't cover. ", "method": "Plane-wave PAW DFT in our DFT code. rev-vdW-DF2 made the structures and vibrations, from starts that learned potentials proposed, and r²SCAN+rVV10, optB88-vdW and RPBE are single points on those structures. optB88-vdW is close kin to rev-vdW-DF2, so their agreement shows little, and RPBE has no dispersion, so it binds large fragments too weakly. A star marks what is adsorbed. Each fragment is alone in its cell on a clean face, where a film that grows is crowded and rough. Energies are electronic, with no zero-point energy unless they say so. The slab is Ni40Si40, with its lowest 32 atoms held, in a cell of 1.16 nm² by 22.5 Å, with a dipole correction. Its k-mesh is 2×2 shifted for structures and 3×3 shifted for energies, which are extrapolated from a Gaussian smearing of 0.2 eV. Each energy had a search for lower electronic states. rev-vdW-DF2's also tested for a magnet, and the other methods have spin only where it found one. Wavenumbers are with the slab held still, so by the reduced mass the stretch of a bond to one of its atoms is too low, by up to about half where that atom is much the lighter. Reactants and products are each at their lowest found, and apart, from runs that aren't among those timed here. Free molecules and solids were relaxed in rev-vdW-DF2 too, in cells and meshes of their own, and each method has one cutoff for them and the slab. Atoms count as bonded within 1.22 times the sum of their covalent radii plus 0.1 Å, and hollows of different stacking aren't told apart.", "search": "The learned potential PET-MAD began 18 scans and 40 guesses with the bonds half made, and refined the lowest, which it also tried at 24 other places. Another learned potential climbed from 32 copies of the lowest tops. DFT tried 2 of the lowest paths, and a lower one may exist. Moves between sites and conformers are taken to be faster than the step. One calculator jumped between all these structures, which is the likely cause of any warning on its trajectory's energy.", "known_errors": ["Against 15 barriers of small molecules on Ru, Rh, Ir and NiAl, derived from measurements (three are those of functionals that match molecular beams, one of them RPBE), the mean absolute error was 0.41 eV (46% of the mean size) in rev-vdW-DF2, 0.50 (55%) in r²SCAN+rVV10, 0.35 (39%) in optB88-vdW and 0.16 (18%) in RPBE. On average rev-vdW-DF2 put the 7 from the gas 0.56 eV (77%) too low, the 5 splittings on the surface 0.29 eV (31%) too low and the 3 recombinations 0.28 eV (22%) too high. In rev-vdW-DF2, 29 differences between them of over 0.2 eV (0.87 on average) were 58% off, and 86% had the right sign. So rev-vdW-DF2 missed our pass mark (0.2 eV and 25%, with differences under 50% off and 85% right in sign). RPBE met it. Trends between faces are barely tested. No measured case had a halogen, a precursor or a large ligand, or was on Mo or a silicide.", "A random 162 steps were searched again on PET-MAD alone, about three times as hard and from another seed. In rev-vdW-DF2 its top was over 0.1 eV lower (about 14% of a typical barrier) in 24, and that much higher in 11. Only 10 of the lower ones were converged saddles that lead to the products, and those were at most 0.5 eV lower.", "As a test of the program alone, VASP made r²SCAN+rVV10 single points on the same structures for 1099 steps of smaller fragments without spin. Its barriers differed from our DFT code's by a mean 0.004 eV (0.6% of their mean size), and by at most 0.03."], "outcome": "The top is a saddle that was converged on DFT's forces, with a negative curvature along its mode. DFT relaxations from its two sides gave the structures before and after it. Those could stop at 0.05 eV/Å, so either may be a shelf and no true minimum.", "top_above_the_reactants_eV": {"rev-vdW-DF2": 0.46, "r²SCAN+rVV10": 0.51, "optB88-vdW": 0.47, "RPBE": 0.63, "range": "0.17 eV, 33% of their mean size (0.05 eV without RPBE)"}, "top_above_the_free_molecule_eV": {"rev-vdW-DF2": -0.58, "r²SCAN+rVV10": -0.82, "optB88-vdW": -0.56, "RPBE": 0.14, "range": "0.96 eV, 183% of their mean size (0.26 eV without RPBE)", "signs": "differ, but only by RPBE's"}, "reaction_energy_eV": {"rev-vdW-DF2": -1.08, "r²SCAN+rVV10": -1.21, "optB88-vdW": -1.06, "RPBE": -0.96, "range": "0.25 eV, 23% of their mean size (0.15 eV without RPBE)", "signs": "agree"}, "rates": {"about": "By transition-state theory, at kT/h over the highest in free energy of the top and the two sides, with no tunnelling, diffusion or count of equivalent paths. Where two fragments meet, a constant is per site, and is to be multiplied by both coverages. The adsorbate's atoms vibrate harmonically on a rigid slab, with imaginary modes and those under 50 cm⁻¹ raised to that, which understates the entropy of what is loosely bound.", "°C": [200, 300, 400], "forward": {"rev-vdW-DF2_zero_point_change_to_the_top_eV": -0.04, "rev-vdW-DF2_prefactor_over_the_top_at_300_°C_per_s": "2.1e+12", "log10_rate_constant_per_s": {"rev-vdW-DF2": [7.8, 8.7, 9.2], "r²SCAN+rVV10": [7.3, 8.3, 8.9], "optB88-vdW": [7.7, 8.5, 9.1], "RPBE": [6.0, 7.1, 7.9], "range": [1.8, 1.6, 1.3], "range_without_RPBE": [0.5, 0.4, 0.3]}}, "backward": {"rev-vdW-DF2_zero_point_change_to_the_top_eV": -0.01, "rev-vdW-DF2_prefactor_over_the_top_at_300_°C_per_s": "4.8e+12", "log10_rate_constant_per_s": {"rev-vdW-DF2": [-3.5, -0.7, 1.3], "r²SCAN+rVV10": [-5.4, -2.3, 0.0], "optB88-vdW": [-3.5, -0.7, 1.3], "RPBE": [-4.2, -1.2, 0.8], "range": [1.9, 1.6, 1.3], "range_without_RPBE": [1.9, 1.6, 1.3]}}, "from_the_gas": {"about": "Of an ideal gas that is trapped at every collision, and then either leaves or takes this step, on 15 sites a nm².", "collisions_per_site_and_s_at_10_Pa": [8600.0, 7800.0, 7200.0], "log10_chance_per_collision": {"rev-vdW-DF2": [0.0, -0.1, -0.2], "r²SCAN+rVV10": [0.0, 0.0, 0.0], "optB88-vdW": [0.0, -0.1, -0.3], "RPBE": [-6.1, -5.7, -5.3], "range": [6.1, 5.7, 5.3], "range_without_RPBE": [0.0, 0.1, 0.3]}}}, "in_rev-vdW-DF2": {"apart": {"PF3*": "P to 1 Ni", "F*": "F to 1 Si", "PF2*": "P to 1 Ni and 1 Si"}, "along_the_path": {"before": {"eV_against_the_top_on_the_structures_mesh": -0.48, "parting_P2–F3_Å": 1.59, "bonded": "P to 1 Ni"}, "top": {"eV_against_the_top_on_the_structures_mesh": 0.0, "parting_P2–F3_Å": 1.92, "bonded": "P to 1 Ni; F to 1 Si"}, "after": {"eV_against_the_top_on_the_structures_mesh": -0.4, "parting_P2–F3_Å": 3.25, "bonded": "P to 1 Ni; F to 1 Si"}}, "at_the_top": {"bonds_to_the_slab_Å": {"P2–Ni(s)": [2.05], "F3–Si(s)": [1.87]}, "own_bonds_Å": {"F1–P2": 1.58, "P2–F3": 1.92, "P2–F4": 1.58}, "bader_charge_e": -0.42, "bader_charges_e": {"F1": -0.78, "P2": 1.97, "F3": -0.82, "F4": -0.79}, "work_function_eV": {"clean": 5.01, "with_it": 4.93}, "d_band_centre_of_the_bonded_atoms_when_clean_eV": -1.77, "largest_move_of_a_slab_atom_Å": 0.21, "wavenumbers_cm-1": "168i 59 90 119 165 198 230 251 363 459 805 820", "structure_Å": "F1 0.00 0.00 3.06; P2 0.42 1.03 1.94; F3 -1.43 1.45 1.66; F4 0.58 2.27 2.91; Ni(s) 1.29 0.65 0.12; Si(s) -2.24 1.57 -0.02"}}, "notes": ["No barrier was sought between the gas and its adsorbed state."], "run_times": ["a search for a fragment's poses with the learned potential PET-MAD (84 atoms): 938 s on 16 vCPUs (Intel Xeon).", "a search for a step's saddles with the learned potential PET-MAD (84 atoms): 595 s on 16 vCPUs (AMD EPYC).", "rev-vdW-DF2 search for a saddle and its ends in our DFT code, with the learned potential PET-MAD choosing the steps (84 atoms): 447 s on 16 vCPUs (AMD EPYC).", "rev-vdW-DF2 relaxation of a slab in our DFT code (80 atoms): 40 s on 16 vCPUs (Intel Xeon).", "rev-vdW-DF2 single point on a slab in our DFT code, with a search for lower electronic states, 3 runs (80 to 84 atoms): 25 to 495 s each on 16 vCPUs (AMD EPYC, Intel Xeon).", "r²SCAN+rVV10 single point on a slab in our DFT code, with a search for lower electronic states, 2 runs (80 to 84 atoms): 147 to 243 s each on 16 vCPUs (AMD EPYC, Intel Xeon).", "optB88-vdW single point on a slab in our DFT code, with a search for lower electronic states, 2 runs (80 to 84 atoms): 32 to 48 s each on 16 vCPUs (AMD EPYC, Intel Xeon).", "RPBE single point on a slab in our DFT code, with a search for lower electronic states, 2 runs (80 to 84 atoms): 28 to 56 s each on 16 vCPUs (AMD EPYC).", "searches for saddles and their ends with a learned potential, and not DFT (84 atoms): 21 s on one shared H100.", "rev-vdW-DF2 force constants of an adsorbate by finite differences in our DFT code (84 atoms): 549 s on 16 vCPUs (AMD EPYC)."]}